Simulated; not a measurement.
{"formula": "Cu3Si", "space_group": "Pmm2", "property": "core-level shift in X-ray photoemission", "of": {"line": "Si 2p", "reference": "silicon, in space group 227"}, "method": {"name": "r²SCAN without spin–orbit coupling, with a core electron lifted to the Fermi level on one atom in a supercell of 32 atoms, and the valence electrons relaxed (ΔSCF). Our own script subtracts the reference crystal's result", "program": "VASP 6.6.1, with our DFT code and pydefect 0.10.1 for a charged supercell's images", "known_error": "In our tests on 43 lines of metals it missed the measured shifts by 0.3 eV on average, and Pd's and Pt's in intermetallics were about 0.6 too high."}, "notes": ["The reference is counted from its valence band's top, so the shift is higher than it would be from its Fermi level, by up to its gap. The reference's hole is corrected for its periodic images, and that is subtracted with it.", "A positive shift is a higher binding energy than the reference's. The initial-state part is from the level's depth in the ground state, and the screening part is positive where the hole is screened less well than in the reference. Satellites, vibrations and surfaces are left out.", "The level's depth is from the crystal's own cell, and the screening part from two runs of the supercell with the same settings, with the hole and without. There the hole's atom is a species of its own, and the others may have softer PAW files.", "The reference was calculated at its measured structure."], "caution": "The crystal's structure or ground state is in some doubt; see the notes after the results.", "values": {"binding_energy_from_the_fermi_level_eV": 99.72, "binding_energy_shift_eV": 0.93, "initial_state_part_eV": 1.45, "screening_part_eV": -0.52, "counted_from": "the Fermi level", "reference_counted_from": "the valence band's top"}, "structure": {"cell": {"a": 2.647, "b": 4.039, "c": 4.375}, "sites": [["Cu", "1a", 0, 0, 0], ["Cu", "1b", 0, 0.5, 0.3393], ["Cu", "1c", 0.5, 0, 0.5089], ["Si", "1d", 0.5, 0.5, 0.8409]], "relaxed_in": "r²SCAN", "starting_structure": "a calculated one from the Alexandria database"}, "ground_state": {"method": "r²SCAN", "program": "our DFT code", "energy_above_hull_meV_per_atom": 75, "magnetic_order": "none"}, "notes_on_the_results": {"notes": ["The remaining notes are on the crystal's structure and ground state.", "Another structure of this formula, one built by analogy in space group Pmmn, lies 63 meV per atom below the crystal."]}, "run_times": {"this_property": ["Our DFT code, r²SCAN DFPT permittivity and Born charges with their ground state (2 atoms, 9×9×9 k-mesh, further k-points of its own for the field's response): 3 s on 4 vCPUs (AMD EPYC).", "pydefect, image-charge correction: 2 s on 4 vCPUs (AMD EPYC).", "Its runs, timed or not, include those on its reference."]}}